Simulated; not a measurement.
{"film": "amorphous Ga–Zn oxide (Ga:Zn = 5:1)", "defect": "one H in an oxygen vacancy", "series": "Single H atoms in oxygen vacancies in amorphous Ga–Zn oxide (Ga:Zn = 5:1), from site to site", "method": "Plane-wave PAW DFT in our DFT code, at the one k-point (¼, ¼, ¼) and at the film's own fixed lattice. r²SCAN found the structures, with the middle of a smooth cutoff at 330 eV in the searches and then at 540 eV. HSE06, DD-PBE0 and HISS are single points at those structures, at 510 eV. DD-PBE0 has 1/ε∞ = 0.309 of exact exchange, by the film's calculated ε∞, and HISS is a double range-separated hybrid. An even number of electrons was relaxed without spin, and then tested for a lower magnetic state in r²SCAN, but in the hybrids only at saddles with a narrow gap. \"HSE06, relaxed\" is no single point, but has each structure converged again in HSE06. At each charge DFT relaxed starting structures about the site, and for a full shell that stayed there a learned potential proposed more. The lowest form at the site was taken, which needn't be the lowest in the cell. Where hops were searched, it then settled, step by step, into any lower minimum that it reaches with its electrons kept, either over less than 0.2 eV or, if that minimum is no hop away, by a way no higher than its lowest hop. Values are for the settled form unless they say otherwise. Only forms with the H on metal were searched, and a hydroxyl beside trapped electrons may lie lower. Further electrons count as the defect's if a metal within 4.2 Å of the H has a good share of them, so their trap may be a new bond beside it. Some starts at −1 moved metals or an O by 1 to 3 Å to make room for one, and how fast such a form arises is unknown. The learned potential followed up only the first round of those starts, and only where that gave a new or lower form. A formation energy has the Fermi level at the conduction edge, counts O from ½O₂ and H from ½H₂ at rest, and has Kumagai and Oba's correction for a charge's images. A level (q/q′) is the Fermi level at which those charges tie. Levels are counted from the same method's conduction edge in the perfect cell, with its atoms at rest, so a negative one is in the gap and a positive one in the band. That edge is at Γ, from a 2×2×2 mesh. Electrons that spread over more than a quarter of the atoms are the band's, and give no value. Atoms' shares and charges, lengths and harmonic wavenumbers are r²SCAN's. A free energy adds the ideal gas and three modes for each atom that comes or goes, and no other change in the film's vibrations or edges. To see whether the glass itself had relaxed, each full shell's form was undone, with any missing O put back in the best of up to 25 holes. A form one hop away wasn't, and may include such a gain. It's the end of one of the lowest few hops, and others may end lower. In, Ga and Zn count as bonded to O within 2.65, 2.35 and 2.5 Å, and to H within 2.45, 2.2 and 2.25. A bond to O is broken or made if it passes that by 0.15 Å on both sides. Coordinates are in Å from the O, the vacant site, the H or the middle of two H.", "film's_making": "The film is modelled by 8 cubic, periodic and stoichiometric cells of 174 atoms, with no surface and no hydrogen of their own. A learned potential cooled each from a melt, at 10 K/ps from 1,900 to 700 K, at no pressure. r²SCAN relaxed the cells to zero pressure, though a cube keeps a shear stress of about 1 GPa, and aged them: it put a vacancy (neutral, and +2) or a proton at each O, or a hydride beside each metal atom, relaxed, undid that and relaxed again, and kept any form that was over 0.04 eV lower with no O–O or metal–metal bond. A wider search can still find lower ones. A sputtered or ALD film isn't made so, and its structure may differ.", "known_errors": "At 34 sites r²SCAN's search was repeated with twice the effort and another seed. Of their 60 forms, 49 kept their energy within 0.05 eV. Seven came out lower, by up to 0.4 eV (about 30% of r²SCAN's gap), and four higher, by up to 0.75. Forms in five compositions were relaxed again in cells eight times as large, in r²SCAN at the lower cutoff and with no new search. Some bare vacancies then gave their electrons to the band, and fell by 0.4 to 1.5 eV (30% of r²SCAN's gap or more), so the small cell can hold forms that a film wouldn't. They were all three neutral ones whose filled level lay within 0.3 eV of the conduction edge, three of 13 from there to 0.7, and seven of nine at +1 within 0.6, but none of 13 deeper forms. With electrons kept at the defect, 39 levels moved by 0.05 eV (root mean square; 4% of that gap), and 81 formation energies by 0.06, but 20 others, in which more than five atoms move over 0.5 Å, by 0.18 (15%). At the same structures, 16 r²SCAN levels differed in VASP by 0.04 eV, and 40 formation energies by 0.07 (root mean squares; 3 and 5% of the gap). From each method's conduction edge, 29 levels lay on average 0.57 eV higher in r²SCAN than in the RPA with G₀W₀'s edge, and 0.40 higher in HSE06 (19 and 14% of G₀W₀'s gap). DD-PBE0's and HISS's differed from the RPA's by 2 and 5% of it (root mean squares), though their gaps are 17% wider. Those tests were made before starts that rearrange the film were added at −1. With about twice the starts, that form's energy then stayed within 0.05 eV at 11 of 16 sites, fell at two, by up to 0.7 eV (about half of r²SCAN's gap), and rose at three, by up to 0.5. In cells eight times as large, 20 forms with two electrons trapped beside one H were relaxed again too. Five of the nine whose filled level lay over r²SCAN's conduction edge or within 0.3 eV of it gave them to the band, but none of 11 deeper ones. With their electrons kept, their levels moved by 0.05 eV (root mean square; 3% of r²SCAN's gap). ", "lab_check": "We found no measured thermodynamic level or formation energy of this defect in an amorphous film, so those and their trends with composition are unchecked. In crystalline ZnO, r²SCAN makes H on an O site a shallow donor, as is observed. Five of hydrogen's harmonic wavenumbers in crystalline ZnO and In₂O₃ were 5.3% from measured ones in r²SCAN (root mean square, with the stretches' anharmonicity taken out), which just misses our bar of 5%. This defect's two were 8% low and 5% high. HSE06's gap of amorphous InGaZnO₄ is 21% under measured ones, and DD-PBE0's and HISS's are 8 to 9% over.", "cell": {"atoms": "Ga60 Zn12 O102", "side_Å": 12.83, "film's_density_g/cm³": 5.2}, "site": "cell 5, site 85 (Ga3Zn), an O that was chosen at random, apart from its cell's others", "that_O_in_the_perfect_film": {"its_metals_(and_how_many_O_each_has)": "Ga at 1.88 Å (5 O), Ga at 1.89 Å (4 O), Ga at 1.90 Å (4 O), Zn at 2.39 Å (6 O)", "Bader_charge_e": -1.33, "electron's_potential_energy_over_the_mean_at_O_eV": -0.56, "atoms_within_3.5_Å_xyz": "O 0.00 0.00 0.00; Ga -0.64 1.61 -0.75; Ga 0.48 -1.23 -1.35; Ga -1.02 -0.84 1.37; Zn 2.07 -0.29 1.15; O 1.81 -1.96 -0.35; O 0.36 -0.89 2.55; O -2.42 0.87 -1.23; O -0.13 -0.43 -2.85; O -2.35 0.37 1.68; O 0.99 2.76 -0.17; O -0.74 -2.67 -1.20; O -1.58 2.49 0.66; O 2.98 0.58 -0.80; O -1.99 -2.37 1.01; O -0.17 2.28 -2.43; O 2.20 1.59 2.13"}, "cell's_gap_eV": {"r²SCAN": 2.24, "HSE06": 3.39, "DD-PBE0": 4.71, "HISS": 4.43, "HSE06, relaxed": 3.41}, "calculated_static_permittivity_in_the_correction": 11.0, "charges": [{"charge": "+1", "starting_structures": "29", "hydrogen_is": "H on metal", "hydrogen": [{"nearest_O_Å": 2.549, "its_metals": "Ga at 1.66 Å (3 O), Ga at 1.77 Å (3 O)", "Bader_charge_e": -0.49}], "from_the_chosen_site_Å": 0.82, "film's_change": {"furthest_move": "O by 1.21 Å", "move_over_0.5_Å": "4 O, 1 Zn and 3 Ga", "bonds_broken": "2 Ga–O and 1 Zn–O", "bonds_made": "3 Ga–O"}, "atoms_within_3.5_Å_xyz": "H 0.00 0.00 0.00; Ga -1.15 -0.54 1.07; Ga 0.48 -0.79 -1.51; O 2.07 -1.21 -0.86; O -2.25 0.91 1.07; O -0.19 0.46 -2.63; Zn 2.70 0.45 0.31; O -0.36 -0.94 2.63; Ga -0.68 2.16 -1.75; O -2.08 -1.94 0.39; O -0.71 -2.18 -1.72; O 2.14 2.00 1.48; O -1.48 2.93 -0.18; O 1.00 3.11 -1.00; O -2.49 1.43 -1.98", "H's_wavenumbers_cm⁻¹": [1693, 972, 709], "formation_energy_eV": {"r²SCAN": 4.82, "HSE06": 4.9, "DD-PBE0": 5.41, "HISS": 5.37, "HSE06, relaxed": 4.92}, "of_which_the_images'_correction_in_r²SCAN_eV": 0.14, "to_add_for_a_free_energy_eV": {"note": "Those two gases can't be in equilibrium together. In H₂, water sets a far lower potential for O, which wasn't calculated."}}, {"charge": "0", "starting_structures": "12, of which 2 gave electrons to the conduction band", "hydrogen_is": "H on metal", "hydrogen": [{"nearest_O_Å": 2.525, "its_metals": "Ga at 1.62 Å (4 O), Ga at 1.80 Å (3 O)", "Bader_charge_e": -0.46}], "trapped_electrons": {"of_the_highest_filled_level": "Ga with 3 O has 26% (and gains 0.45 e), Ga with 3 O has 12% (and gains 0.28 e)", "closest_of_those_metals": "Ga–Ga at 2.70 Å, against 3.13 in the perfect film"}, "from_the_chosen_site_Å": 0.62, "film's_change": {"furthest_move": "Zn by 0.48 Å", "bonds_broken": "2 Ga–O and 1 Zn–O", "bonds_made": "1 Ga–O"}, "trapped_electrons'_Kohn–Sham_level_eV": {"r²SCAN": -0.58, "HSE06": -1.27, "DD-PBE0": -2.44, "HISS": -1.97, "HSE06, relaxed": -1.24}, "formation_energy_eV": {"r²SCAN": 5.38, "HSE06": 5.3, "DD-PBE0": 5.39, "HISS": 5.61, "HSE06, relaxed": 5.3}}, {"charge": "−1", "starting_structures": "62, of which 14 gave electrons to the conduction band, 5 trapped their charge elsewhere in the film and 3 went to another place or bonding", "hydrogen_is": "H on metal", "hydrogen": [{"nearest_O_Å": 2.404, "its_metals": "Ga at 1.55 Å (3 O), Zn at 2.23 Å (4 O)", "Bader_charge_e": -0.41}], "trapped_electrons": {"of_the_highest_filled_level": "Ga with 4 O has 22% (and gains 0.70 e), Ga with 3 O has 18% (and gains 0.55 e)", "closest_of_those_metals": "Ga–Ga at 2.43 Å, against 3.11 in the perfect film"}, "from_the_chosen_site_Å": 1.63, "film's_change": {"furthest_move": "O by 1.66 Å", "move_over_0.5_Å": "1 O, 2 Ga and 1 Zn", "bonds_broken": "1 Ga–O and 1 Zn–O", "bonds_made": "2 Ga–O"}, "atoms_within_3.5_Å_xyz": "H 0.00 0.00 0.00; Ga -1.45 -0.25 0.48; Zn 2.05 0.76 -0.43; O 1.46 -0.71 -1.77; Ga -0.08 0.00 -2.56; O -1.22 -0.66 2.25; O -2.52 1.28 0.47; O -1.16 -1.59 -2.27; O -2.63 -1.50 -0.20; O 1.72 2.40 0.77; Ga -0.92 2.25 -2.18; O 3.28 -0.31 0.62", "H's_wavenumbers_cm⁻¹": [1935, 686, 533], "trapped_electrons'_Kohn–Sham_level_eV": {"r²SCAN": -1.2, "HSE06": -1.98, "DD-PBE0": -3.15, "HISS": -2.68, "HSE06, relaxed": -1.93}, "formation_energy_eV": {"r²SCAN": 4.79, "HSE06": 4.38, "DD-PBE0": 3.89, "HISS": 4.25, "HSE06, relaxed": 4.37}, "of_which_the_images'_correction_in_r²SCAN_eV": 0.11, "to_add_for_a_free_energy_eV": {"for its H, against 0.05 bar of H₂": {"100 °C": 0.31}, "note": "Those two gases can't be in equilibrium together. In H₂, water sets a far lower potential for O, which wasn't calculated."}}], "level_(+1/−1)_from_the_conduction_edge_eV": {"r²SCAN": -0.02, "HSE06": -0.26, "DD-PBE0": -0.76, "HISS": -0.56, "HSE06, relaxed": -0.28}, "stable_charge_at_the_conduction_edge,_before_any_hop": {"r²SCAN": "−1", "HSE06": "−1", "DD-PBE0": "−1", "HISS": "−1", "HSE06, relaxed": "−1"}, "those_methods_agree_on_it": true, "formation_energy_of_this_site's_vacancy_with_no_H,_before_any_settling_elsewhere,_by_charge_eV": {"+2": {"r²SCAN": 5.04, "HSE06": 5.34, "DD-PBE0": 6.44, "HISS": 6.28, "HSE06, relaxed": 5.37}, "0": {"r²SCAN": 4.24, "HSE06": 4.09, "DD-PBE0": 4.21, "HISS": 4.47, "HSE06, relaxed": 4.1}}, "energy_of_filling_it_from_H₂,_for_each_H,_with_electrons_at_the_conduction_edge_eV": {"from charge 0 to +1": {"r²SCAN": 0.59, "HSE06": 0.81, "DD-PBE0": 1.2, "HISS": 0.91, "HSE06, relaxed": 0.83}, "from charge +2 to +1": {"r²SCAN": -0.22, "HSE06": -0.44, "DD-PBE0": -1.03, "HISS": -0.91, "HSE06, relaxed": -0.45}}, "notes": ["At charge 0, in r²SCAN, the highest filled level lies over the conduction edge or within 0.6 eV of it, so in a larger cell the band may take its electrons.", "At charge 0, the program warns of unconfirmed_state in HSE06, DD-PBE0, HISS and relaxed HSE06."], "note_on_the_runs": "A run of rough relaxations has up to four, with the time of all and the steps of the longest.", "run_times": ["rough r²SCAN relaxations of a search, in our DFT code, 49 runs (174 atoms): 85 to 2,826 s each on 4 vCPUs (AMD EPYC, Intel Xeon).", "relaxations with a learned potential, and not DFT, 2 runs (174 atoms): 6 to 7 s each on one shared H100.", "r²SCAN relaxation and single point, in our DFT code, 4 runs (174 atoms): 12 to 15 s each on one H100.", "single points in HSE06, DD-PBE0, HISS, with the search for lower states, in our DFT code, 4 runs (174 atoms): 39 to 189 s each on one H100.", "HSE06 relaxation and single point, in our DFT code, 4 runs (174 atoms): 23 to 89 s each on one H100.", "r²SCAN force constants by finite differences, in our DFT code, 3 runs (174 atoms): 186 to 459 s each on 8 vCPUs (AMD EPYC, AMD EPYC 9755).", "rough r²SCAN relaxations of a search, in our DFT code, 3 runs (174 atoms): 10 to 24 s each on one H100.", "r²SCAN relaxation and single point, in our DFT code, 2 runs (174 atoms): 148 to 606 s each on 8 vCPUs (AMD EPYC).", "the molecule O₂ in each method, in our DFT code (2 atoms): 44 s on one H200.", "the molecule H₂ in each method, in our DFT code (2 atoms): 41 s on one H200.", "single points in r²SCAN, HSE06, DD-PBE0, HISS, with the search for lower states, in our DFT code (174 atoms): 126 s on one H100.", "single points in HSE06, with the search for lower states, in our DFT code (174 atoms): 47 s on one H100."]}